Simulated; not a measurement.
{"reaction": "[Cu(H₂O)₄]⁺ + C₅H₈NO₂⁻ ⇌ [Cu(C₅H₈NO₂)(H₂O)] + 3 H₂O", "what": "Binding of C₅H₈NO₂⁻, to give Cu(I) with 1 × L-prolinate, at a net charge of 0", "ligand": {"name": "L-prolinate", "as_a_neutral_molecule": "C₅H₉NO₂", "SMILES_without_its_movable_protons,_and_with_its_donors_numbered": "[O-:2]C(=[O:3])[C@@H]1CCC[NH:1]1"}, "about": "An equilibrium in water at 25 °C and infinite dilution, of the sort that decides what wet etches, cleans and polishes dissolve and keep in solution. A complex here has one central atom, and is given in its lowest form found, with whatever number of bound waters that has. Ions and ligands are crossed to fill series, so many of these species would really precipitate, polymerise or react further, or form too slowly to be seen, and none of that is considered.", "series": ["Binding of C₅H₈NO₂⁻, to give M(I) with 1 × L-prolinate, at a net charge of 0", "Binding of L, with a charge of −1, to give Cu(I) with 1 × L, at a net charge of 0", "Binding of C₅H₈NO₂⁻, to give Cu(I) with n × L-prolinate, at a net charge of +1 − n"], "method": {"solvent": "There are two models of the water, both inside a continuum. The fuller one gives each solute 12 explicit outer waters, beyond any that are bound to its centre. The other has no outer waters. The continuum has no hydrogen bonds, and hydrates small or highly charged ions too weakly, so without outer waters a reaction that neutralises charge is often too favourable by many powers of ten.", "structures": "The learned potential OrbMol-v2, with a cheap continuum and corrections from DFT, searched the number of bound waters, the donors, the protons' places, the shape and the conformation. The lowest forms were then relaxed in B3LYP-D4 by PySCF, in C-PCM water with SMD's radii, with def2-SVP on H to F, def2-TZVP on heavier atoms (less the main groups' f functions), and diffuse functions on N, chalcogens and halogens. They were ranked by their free energy in ωB97M-V, the main method, less 8 kJ/mol for each bound water, which is our estimate of its gain from outer waters. The lowest was given outer waters, as were any close second and any likely form with one or two more bound waters, which may last only among outer ones. The lowest of those was then taken, by that method and the potential's vibrations, or by DFT's own where those were in doubt. It's used in every method. The model with no outer waters uses the form from which that cluster was begun, which needn't be its own lowest. Except under its clusters, a species is described below as it is with no outer waters.", "outer_waters": "The learned potential searched about 250 arrangements of the outer waters on that form, and B3LYP-D4 relaxed the whole of the likeliest cluster in which the solute keeps its protons and ligands. Its vibrations are from one-sided differences of DFT's forces, less the potential's estimate of their anharmonic error. A solute X has the chemical potential of X(H₂O)₁₂, less that of (H₂O)₁₂ at a twelfth of the liquid's concentration. One minimum so stands for the liquid's many arrangements. Bound waters may come off as it relaxes, which leaves more than 12 outer ones, and those further ones are subtracted at water's own chemical potential. The solute's conformation isn't searched again among the waters, so it may keep an inner hydrogen bond that they would really open. A free ligand, or an ion with only water's ligands, usually has the mean of two or three independent searches. Any CCSD(T) value with outer waters is ωB97M-V's, plus what CCSD(T) changes in the reaction without them, in which each proton is for this counted as H₃O⁺ less H₂O. There is none if a species has another form among the waters.", "free_energies": "All methods share the terms for nuclear motion: a rigid rotor with B3LYP-D4's unscaled harmonic vibrations, from differences of its forces, with Grimme's free-rotor entropy for modes under about 100 cm⁻¹. Small imaginary wavenumbers, which waters' nearly free turns often give, count as real. The terms include the spin's multiplicity and the symmetry number, which for a complex and its clusters is that of its donors on the nearest ideal polyhedron, halved if it's chiral and its ligand isn't. A linear complex has the whole molecule's, if that is larger. Other forms, conformers and orbital degeneracy aren't counted. Solutes are at 1 mol/L, and water is the pure liquid.", "energies": "Final energies are single points by PySCF, in the def2-TZVPD basis with density fitting, in SMD's continuum of water at 25 °C, with SMD18's radii for Br and I and at least 2 Å for each metal. Elements past Kr have def2's scalar-relativistic core potentials, and there is no other relativity, no spin–orbit coupling and no counterpoise correction. The second continuum is C-PCM, with 1.2 times the van der Waals radii (1.32 Å for H, and at least 2.4 Å for metals) and no surface tensions. The values in a vacuum are on the same structures. There most ions with two or more negative charges don't bind their last electrons, which only the basis holds in. CCSD(T) is a composite estimate of its basis limit in a vacuum, with ωB97M-V's solvation energy added: Hartree–Fock in quadruple zeta, MP2's correlation extrapolated from triple and quadruple zeta (both by PySCF), and Psi4's DLPNO-CCSD(T) less its local MP2 in triple zeta, with its normal cut-offs, but for a tight one on pairs and looser ones on triples. The bases are jun-cc-pV(n+d)Z for H, B to F and Al to Cl, cc-pwCVnZ for the d block, and aug-cc-pwCVnZ less its highest diffuse shell for the heavier p block, with core potentials from Cu on. The d block's outer cores and the heavier p block's d shells are correlated, and other cores are frozen. On 14 small reactions of ours, the local approximation was 0.014 eV (0.6% of their mean size) from canonical CCSD(T) on average, and at most 0.04 eV (3%), and bound every complex a little too weakly.", "water": "With outer waters, a water molecule's chemical potential is the step from (H₂O)₁₂ to (H₂O)₁₃, by the means of about 16 searches of each. Without them, it's that of one molecule in the continuum, at 55.34 mol/L.", "properties": "Charges, spins and Wiberg's bond orders are of ωB97M-V's orbitals in SMD, in intrinsic atomic orbitals that are built on the free atoms' Hartree–Fock orbitals. The frontier levels are that calculation's too, where the lowest empty one is often a diffuse state, and the dipole is about the centre of mass.", "tests": "Of 464 species that were searched again with twice the starts, 13 came out over 14 kJ/mol lower with outer waters, which is 2.5 powers of ten in a constant, and 13 as much higher. The largest fall was 25 kJ/mol. Of 925 searches of outer waters on ions that had several, 1 ended over 25 kJ/mol above their middle one, or the lower of two. Such a stray is left out, but wouldn't be noticed in a complex with a ligand, which nearly always has only one. In 189 reactions with no outer waters, ωB97M-V/def2-QZVPPD was 2.9 kJ/mol from the main method on average (4.2% of their free energies' mean size). In 189 reactions with no outer waters, ωB97M-V by Psi4 was 0.9 kJ/mol from the main method on average (1.3% of their free energies' mean size).", "runs": "The runs below include those on rival forms, whose warnings needn't apply to the forms that are used."}, "results": [{"model": "with 12 outer waters", "equation": "[Cu(H₂O)₄]⁺ + C₅H₈NO₂⁻ ⇌ [Cu(C₅H₈NO₂)(H₂O)] + 3 H₂O", "known_error": "Against 553 binding constants that were measured, or follow from measured constants, ωB97M-V's values with 12 outer waters were 2.5 powers of ten off on average (50% of their mean size), with a mean error of +1.8. The other methods' average misses were: PBE0-D3(BJ) 3.3, r²SCAN-D4 2.9, CCSD(T) 2.5 (on 131). Between like-charged cases that differ only in the ion or the ligand, the 2741 changes were off by 67% of their measured mean size, and 92% of the 1754 of a power of ten or more had the right sign. Within one oxidation state, the 2708 changes were off by 67% of their measured mean size, and 92% of the 1736 of a power of ten or more had the right sign. The check of ωB97M-V, whose marks were 2 powers of ten, 50% and 85%, was missed. For the 172 with a ligand that we class, like this one, as binding by two donors, the mean error was +2.3, with a standard deviation of 1.8. For the 47 with this case's charges, the mean error was +0.0, with a standard deviation of 2.1. For the 5 with this ion, the mean error was −1.1, with a standard deviation of 1.3. Too few have this ligand to give an error for those.", "scatter": "Independent searches of one solute's outer waters scatter by about 6 kJ/mol, which here is a standard deviation of about 1.4 in the value.", "log₁₀ K of binding": {"ωB97M-V": 5.4, "PBE0-D3(BJ)": 6.6, "r²SCAN-D4": 6.6, "CCSD(T)": 9.1}, "agreement": "The 4 methods agree in sign, and span 3.7, or 69% of ωB97M-V's value. They share the structures and the model of the water, whose errors aren't in that spread."}, {"model": "with no outer waters", "equation": "[Cu(H₂O)₄]⁺ + C₅H₈NO₂⁻ ⇌ [Cu(C₅H₈NO₂)(H₂O)] + 3 H₂O", "known_error": "Against 553 binding constants that were measured, or follow from measured constants, ωB97M-V's values with no outer waters were 9.3 powers of ten off on average (185% of their mean size), with a mean error of +9.3. The other methods' average misses were: PBE0-D3(BJ) 10.0, r²SCAN-D4 10.1, LC-ωPBE-D3(BJ) 10.4, CCSD(T) 9.1 (on 188). Between like-charged cases that differ only in the ion or the ligand, the 2741 changes were off by 121% of their measured mean size, and 93% of the 1754 of a power of ten or more had the right sign. Within one oxidation state, the 2708 changes were off by 120% of their measured mean size, and 93% of the 1736 of a power of ten or more had the right sign. The check of ωB97M-V, whose marks were 2 powers of ten, 50% and 85%, was missed. For the 172 with a ligand that we class, like this one, as binding by two donors, the mean error was +9.8, with a standard deviation of 4.6. For the 47 with this case's charges, the mean error was +7.4, with a standard deviation of 4.2. For the 5 with this ion, the mean error was +1.9, with a standard deviation of 2.8. Too few have this ligand to give an error for those.", "log₁₀ K of binding": {"ωB97M-V": 10.9, "PBE0-D3(BJ)": 11.9, "r²SCAN-D4": 12.7, "LC-ωPBE-D3(BJ)": 13.2, "CCSD(T)": 14.6}, "agreement": "The 5 methods agree in sign, and span 3.7, or 34% of ωB97M-V's value. They share the structures and the model of the water, whose errors aren't in that spread.", "in_another_continuum": {"ωB97M-V in C-PCM": 12.9}}], "free_energy's_parts_kJ_per_mol": {"ωB97M-V energy in a vacuum": -382.1, "ωB97M-V SMD solvation": 339.3, "B3LYP-D4 nuclear motion, with spin and symmetry": -19.1, "total with no outer waters": -62.0, "ωB97M-V change to the model with outer waters": 31.3, "total with 12 outer waters": -30.7}, "species": [{"species": "[Cu(H₂O)₄]⁺", "spin": "singlet", "coordination_number": 4, "shape": "tetrahedral", "bonds_to_the_centre": [{"donor": "H₂O", "B3LYP-D4_lengths_Å": [2.13, 2.135, 2.158, 2.171], "ωB97M-V_bond_orders": [0.12, 0.11, 0.1, 0.1]}], "ωB97M-V_charges_e": {"Cu": 0.76, "H₂O, on average": 0.06}, "most_positive_proton": {"on": "O", "ωB97M-V_charge_e": 0.43, "B3LYP-D4_bond_length_Å": 0.97}, "ωB97M-V_levels_eV": {"highest filled": -8.526, "lowest empty": 0.333}, "ωB97M-V_dipole_D": 4.19, "ωB97M-V_SMD_solvation_energy_kJ_per_mol": -285.2, "CCSD_T1_diagnostic": 0.0129, "B3LYP-D4_zero_point_energy_kJ_per_mol": 247.7, "B3LYP-D4_symmetric_stretch_of_the_bonds_to_the_centre_cm⁻¹": 277, "symmetry_number": 12, "searched": {"relaxations by the learned potential": 264, "constitutions ranked by DFT": 9, "forms that DFT began to relax": 6}, "other_forms": [{"form": "[Cu(H₂O)₃]⁺", "spin": "singlet", "shape": "T-shaped", "donors": {"H₂O": 3}, "free_energy_above_it_with_no_outer_waters_kJ_per_mol": {"ωB97M-V": -3.2, "PBE0-D3(BJ)": -3.8, "r²SCAN-D4": -4.4, "LC-ωPBE-D3(BJ)": -6.5}}, {"form": "[Cu(H₂O)₂]⁺", "spin": "singlet", "shape": "linear", "donors": {"H₂O": 2}, "free_energy_above_it_with_no_outer_waters_kJ_per_mol": {"ωB97M-V": -0.9, "PBE0-D3(BJ)": -2.3, "r²SCAN-D4": 0.8, "LC-ωPBE-D3(BJ)": -6.2}}], "forms_compared_with_outer_waters": {"about": "Each is from its own search, and as DFT left it. Their free energies are by ωB97M-V and the learned potential's vibrations, and are unsure by about 10 kJ/mol. ", "forms": [{"form": "[Cu(H₂O)₄]⁺", "spin": "singlet", "shape": "tetrahedral", "donors": {"H₂O": 4}, "free_energy_kJ_per_mol": 0}, {"form": "[Cu(H₂O)₃]⁺", "spin": "singlet", "shape": "trigonal planar", "donors": {"H₂O": 3}, "free_energy_kJ_per_mol": 6}]}, "its_clusters_with_outer_waters": [{"hydrogen_bonds_given_to_the_outer_waters": 8, "hydrogen_bonds_taken_from_them": 4, "ωB97M-V_charge_on_them_e": 0.31, "B3LYP-D4_bonds_to_the_centre_Å": {"H₂O": [2.062, 2.175, 2.176, 2.201]}, "ωB97M-V_chemical_potential_less_that_with_no_outer_waters_kJ_per_mol": -1.8}, {"hydrogen_bonds_given_to_the_outer_waters": 8, "hydrogen_bonds_taken_from_them": 4, "ωB97M-V_charge_on_them_e": 0.32, "B3LYP-D4_bonds_to_the_centre_Å": {"H₂O": [2.064, 2.183, 2.183, 2.208]}, "ωB97M-V_chemical_potential_less_that_with_no_outer_waters_kJ_per_mol": -3.8}]}, {"species": "C₅H₈NO₂⁻", "spin": "singlet", "most_positive_proton": {"on": "N", "ωB97M-V_charge_e": 0.29, "B3LYP-D4_bond_length_Å": 1.019}, "ωB97M-V_most_negative_donor's_charge_e": -0.79, "ωB97M-V_levels_eV": {"highest filled": -8.525, "lowest empty": 1.207}, "ωB97M-V_dipole_D": 11.22, "ωB97M-V_SMD_solvation_energy_kJ_per_mol": -295.2, "CCSD_T1_diagnostic": 0.0141, "B3LYP-D4_zero_point_energy_kJ_per_mol": 343.4, "symmetry_number": 1, "searched": {"relaxations by the learned potential": 176, "constitutions ranked by DFT": 1, "forms that DFT began to relax": 3}, "its_clusters_with_outer_waters": [{"hydrogen_bonds_given_to_the_outer_waters": 0, "hydrogen_bonds_taken_from_them": 6, "ωB97M-V_charge_on_them_e": -0.45, "ωB97M-V_chemical_potential_less_that_with_no_outer_waters_kJ_per_mol": -16.0}, {"hydrogen_bonds_given_to_the_outer_waters": 0, "hydrogen_bonds_taken_from_them": 6, "ωB97M-V_charge_on_them_e": -0.45, "ωB97M-V_chemical_potential_less_that_with_no_outer_waters_kJ_per_mol": -12.0}, {"hydrogen_bonds_given_to_the_outer_waters": 0, "hydrogen_bonds_taken_from_them": 7, "ωB97M-V_charge_on_them_e": -0.48, "ωB97M-V_chemical_potential_less_that_with_no_outer_waters_kJ_per_mol": -19.4}]}, {"species": "[Cu(C₅H₈NO₂)(H₂O)]", "spin": "singlet", "coordination_number": 3, "shape": "distorted T-shaped", "opposite_each_other": ["H₂O and amine N of C₅H₈NO₂"], "bonds_to_the_centre": [{"donor": "amine N of C₅H₈NO₂", "B3LYP-D4_lengths_Å": [1.973], "ωB97M-V_bond_orders": [0.23]}, {"donor": "carboxyl O of C₅H₈NO₂", "B3LYP-D4_lengths_Å": [2.21], "ωB97M-V_bond_orders": [0.08]}, {"donor": "H₂O", "B3LYP-D4_lengths_Å": [1.966], "ωB97M-V_bond_orders": [0.18]}], "ωB97M-V_charges_e": {"Cu": 0.72, "C₅H₈NO₂": -0.82, "H₂O": 0.1}, "most_positive_proton": {"on": "O", "ωB97M-V_charge_e": 0.441, "B3LYP-D4_bond_length_Å": 0.972}, "ωB97M-V_levels_eV": {"highest filled": -8.27, "lowest empty": 0.63}, "ωB97M-V_dipole_D": 15.16, "ωB97M-V_SMD_solvation_energy_kJ_per_mol": -148.8, "CCSD_T1_diagnostic": 0.0173, "B3LYP-D4_zero_point_energy_kJ_per_mol": 416.0, "symmetry_number": 1, "searched": {"relaxations by the learned potential": 220, "constitutions ranked by DFT": 29, "forms that DFT began to relax": 9}, "other_forms": [{"form": "[Cu(C₅H₈NO₂)(H₂O)₂]", "spin": "singlet", "shape": "seesaw", "donors": {"carboxyl O of C₅H₈NO₂": 1, "amine N of C₅H₈NO₂": 1, "H₂O": 2}, "free_energy_above_it_with_no_outer_waters_kJ_per_mol": {"ωB97M-V": 14.6, "PBE0-D3(BJ)": 16.3, "r²SCAN-D4": 14.2, "LC-ωPBE-D3(BJ)": 17.8}}, {"form": "[Cu(C₅H₈NO₂)(H₂O)₃]", "spin": "singlet", "shape": "seesaw", "donors": {"amine N of C₅H₈NO₂": 1, "H₂O": 3}, "free_energy_above_it_with_no_outer_waters_kJ_per_mol": {"ωB97M-V": 30.2, "PBE0-D3(BJ)": 30.7, "r²SCAN-D4": 25.4, "LC-ωPBE-D3(BJ)": 37.1}}], "B3LYP-D4_harmonic_wavenumbers_cm⁻¹": "39 56 66 85 136 162 178 219 250 285 384 419 436 487 586 601 636 712 773 849 876 909 931 945 978 1029 1041 1090 1094 1191 1197 1236 1272 1314 1322 1344 1353 1404 1441 1446 1452 1464 1580 1583 3044 3060 3065 3085 3111 3127 3135 3506 3748 3815", "B3LYP-D4_atoms_Å": "Cu 0.000 0.000 0.000; O 3.459 1.710 -1.520; C 2.501 1.048 -1.049; O 1.275 1.316 -1.235; C 2.875 -0.159 -0.169; C 3.821 -1.155 -0.896; C 3.308 -2.539 -0.480; C 1.804 -2.302 -0.360; N 1.697 -0.963 0.292; H 3.365 0.259 0.723; H 3.725 -1.033 -1.986; H 4.873 -0.984 -0.630; H 3.720 -2.832 0.500; H 3.558 -3.325 -1.207; H 1.340 -2.253 -1.357; H 1.265 -3.048 0.240; H 1.808 -1.111 1.296; O -1.865 0.621 0.056; H -2.177 1.060 -0.752; H -2.531 -0.057 0.258", "forms_compared_with_outer_waters": {"about": "Each is from its own search, and as DFT left it. Their free energies are by ωB97M-V and the learned potential's vibrations, and are unsure by about 10 kJ/mol. ", "forms": [{"form": "[Cu(C₅H₈NO₂)(H₂O)]", "spin": "singlet", "shape": "T-shaped", "donors": {"carboxyl O of C₅H₈NO₂": 1, "amine N of C₅H₈NO₂": 1, "H₂O": 1}, "free_energy_kJ_per_mol": 0}, {"form": "[Cu(C₅H₈NO₂)(H₂O)₂]", "spin": "singlet", "shape": "T-shaped", "donors": {"amine N of C₅H₈NO₂": 1, "H₂O": 2}, "free_energy_kJ_per_mol": 13}]}, "its_clusters_with_outer_waters": [{"hydrogen_bonds_given_to_the_outer_waters": 3, "hydrogen_bonds_taken_from_them": 4, "ωB97M-V_charge_on_them_e": -0.05, "B3LYP-D4_bonds_to_the_centre_Å": {"amine N of C₅H₈NO₂": [1.958], "carboxyl O of C₅H₈NO₂": [2.312], "H₂O": [1.926]}, "ωB97M-V_chemical_potential_less_that_with_no_outer_waters_kJ_per_mol": -14.5}], "the_first_cluster's_B3LYP-D4_atoms_Å": "Cu 0.000 0.000 0.000; O 3.793 1.624 -0.958; C 2.732 1.057 -0.586; O 1.597 1.245 -1.116; C 2.856 0.107 0.604; C 3.877 -1.030 0.362; C 3.339 -2.175 1.223; C 1.831 -2.040 1.022; N 1.580 -0.564 1.009; H 3.193 0.733 1.445; H 3.870 -1.321 -0.701; H 4.897 -0.721 0.624; H 3.598 -2.016 2.283; H 3.720 -3.161 0.917; H 1.535 -2.471 0.054; H 1.220 -2.504 1.809; H 1.392 -0.262 1.974; O -1.745 0.364 -0.729; H -1.743 1.103 -1.399; H -2.215 -0.387 -1.180; O -3.524 0.695 -3.879; H -4.421 1.062 -3.905; H -2.977 1.378 -3.421; O 1.953 3.223 2.474; H 1.484 3.439 1.631; H 1.804 3.988 3.049; O -1.972 4.251 -0.510; H -2.556 3.963 0.208; H -1.057 4.038 -0.201; O -1.826 2.371 -2.505; H -0.906 2.519 -2.841; H -1.984 3.098 -1.854; O 4.081 3.789 -2.584; H 3.953 2.995 -2.005; H 3.825 3.470 -3.478; O 2.978 2.697 -4.942; H 2.831 3.298 -5.688; H 2.123 2.686 -4.448; O 1.795 5.071 -1.946; H 2.702 4.719 -2.164; H 1.821 6.026 -2.105; O -3.171 -1.416 -2.166; H -2.647 -2.093 -2.622; H -3.357 -0.726 -2.852; O 0.642 3.648 0.092; H 1.084 4.263 -0.542; H 0.819 2.766 -0.295; O 0.799 2.752 -3.230; H 0.980 3.661 -2.910; H 1.173 2.182 -2.509; O 1.180 0.833 3.606; H 1.409 1.712 3.214; H 0.232 0.889 3.798; O 5.979 1.964 0.663; H 6.121 2.921 0.626; H 5.186 1.809 0.095"}], "run_times": ["a search by a learned potential (OrbMol-v2, with a cheap continuum), with single points by B3LYP-D4 in C-PCM water in PySCF, 3 runs (3 to 16 atoms): 18 to 115 s each on 8 vCPUs (AMD EPYC).", "relaxation of the likeliest forms by B3LYP-D4 in C-PCM water, in PySCF, 3 runs (3 to 16 atoms): 17 to 305 s each on 4 vCPUs (AMD EPYC).", "a search by a learned potential (OrbMol-v2, with a cheap continuum), with single points and forces by B3LYP-D4 in C-PCM water in PySCF (13 atoms): 83 s on 8 vCPUs (AMD EPYC).", "vibrations by B3LYP-D4 in C-PCM water, in PySCF, 4 runs (3 to 13 atoms): 5 to 208 s each on 4 vCPUs (AMD EPYC).", "def2-TZVPD single points in PySCF, in four functionals in SMD water, and in ωB97M-V also in C-PCM and a vacuum, 11 runs (3 to 26 atoms): 11 to 1,678 s each on 4 vCPUs (AMD EPYC).", "a search of outer waters by a learned potential (OrbMol-v2, with a cheap continuum), 10 runs (46 to 62 atoms): 643 to 1,515 s each on 32 vCPUs (AMD EPYC).", "relaxation with outer waters by B3LYP-D4 in C-PCM water, in PySCF, 10 runs (46 to 62 atoms): 387 to 1,146 s each on 16 vCPUs (AMD EPYC, Intel Xeon).", "def2-TZVPD single points in PySCF, in three functionals in SMD water, 7 runs (46 to 52 atoms): 637 to 1,233 s each on 16 vCPUs (AMD EPYC, Intel Xeon).", "vibrations with outer waters by B3LYP-D4 in C-PCM water, in PySCF, 12 runs (49 to 56 atoms): 1,102 to 2,587 s each on 32 vCPUs (AMD EPYC, Intel Xeon).", "vibrations by B3LYP-D4 in C-PCM water, in PySCF, 5 runs (16 to 26 atoms): 117 to 911 s each on 16 vCPUs (AMD EPYC).", "a search by a learned potential (OrbMol-v2, with a cheap continuum), with single points and forces by B3LYP-D4 in C-PCM water in PySCF (26 atoms): 554 s on 16 vCPUs (AMD EPYC).", "relaxation of the likeliest forms by B3LYP-D4 in C-PCM water, in PySCF, 3 runs (23 to 26 atoms): 155 to 1,353 s each on 8 vCPUs (AMD EPYC, Intel Xeon).", "def2-TZVPD single points in PySCF, in three functionals in SMD water, 3 runs (56 to 62 atoms): 713 to 1,062 s each on 32 vCPUs (AMD EPYC, Intel Xeon)."]}